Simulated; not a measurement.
{"formula": "PrCu3Fe4O12", "space_group": "Im-3", "property": "refractive index and optical absorption", "method": {"name": "r²SCAN+U by independent particles, moved to HSE06's gap, without excitons, local fields, phonons or spin–orbit coupling", "program": "our DFT code", "known_error": "We have no test on magnets or with 4f electrons held in the core, and in our tests on 54 other crystals with direct gaps over 1.2 eV, it missed the refractive index measured below the gap by 3% on average."}, "notes": ["The onsets share the error of HSE06's gap. In our tests on 44 magnetic insulators of 3d metals, HSE06 missed the measured gap, mostly an edge of absorption, by 0.7 eV on average, and was usually too wide.", "The remaining notes are on the crystal's structure and ground state.", "The measured crystal that matches it was made under high pressure, and may be only metastable at normal pressure.", "Pr is calculated as trivalent, with its 4f electrons held in the core, so their moment and levels are left out. Its PAW file is pslibrary's, regenerated with an added f projector that was set by agreement with VASP.", "Pr's filled 4f level can really lie above the anions' bands, and narrow the gap greatly.", "In our tests on oxides, the gap in r²SCAN with a U missed measured ones by 0.5 eV on average, and was about as often too wide as too narrow.", "r²SCAN+U can choose the wrong magnetic order, or give one to a crystal that really has none."], "caution": "Some of these results are doubtful; see the notes after them.", "structure": {"cell": {"a": 7.412}, "sites": [["Pr", "2a", 0, 0, 0], ["Cu", "6b", 0, 0.5, 0.5], ["Fe", "8c", 0.25, 0.25, 0.25], ["O", "24g", 0, 0.1667, 0.312]], "relaxed_in": "r²SCAN+U (U = 2.5 eV on Fe)", "starting_structure": "a measured one from the Crystallography Open Database"}, "values": {"refractive_index_at_long_wavelengths": 2.78, "electronic_permittivity": 7.74, "refractive_index_at_589_nm": 3.74, "abbe_number": null, "onset_of_direct_absorption_at_1_per_μm_eV": 2.13, "onset_above_band_gap_eV": 0.0, "onset_of_direct_absorption_at_10_per_μm_eV": 2.26, "direct_absorption_at_589_nm_per_μm": 0, "efficiency_of_an_ideal_solar_cell_0.5_μm_thick_by_direct_absorption_percent": 20.0}, "ground_state": {"method": "r²SCAN+U", "program": "our DFT code", "energy_above_hull_meV_per_atom": 0, "magnetic_order_without_4f_moments": "antiferromagnetic"}, "notes_on_the_results": {"notes": ["Every transition is moved up by 1.08 eV, which makes the least direct gap 2.12 eV, as in HSE06. That is also its band gap.", "The transition across r²SCAN+U's least direct gap is weak: its Kane energy 2|p|²/m is 0.19 eV, as a mean over polarisations. Several states lie at each end, and the Kane energy is summed over those at one end. The first transition at that point whose mean Kane energy is 1 eV or more lies 0.26 eV higher.", "Up to 9 eV, the mean ε₂, smoothed, has peaks of 14 at 2.5 eV and 12 at 5.2 eV.", "The index rises by 0.2376 from 656 to 486 nm, for an Abbe number of 11.6, which doesn't count, since the crystal absorbs at or near those wavelengths.", "Sunlight (AM1.5G) offers 12.1 mA/cm² above the band gap of 2.12 eV, of which a film 500 nm thick on a mirror, with no reflection at its front, absorbs 11.9. With only the radiative loss of a perfect absorber with that gap, a film's efficiency would be 20.0%. That is as uncertain as the absorption near the edge.", "The shift exceeds the gap that it corrects, so the strength of the absorption near the edge is uncertain. Where that absorption is strong, the index is uncertain too, even at long wavelengths. In a magnet one shift for all transitions is crude, and those within an ion's own shell, which colour many such crystals, are missing. The 4f electrons of Pr are held in the core, so every transition from or to them is missing, and the real crystal can absorb light below these onsets."]}, "run_times": {"this_property": ["Our DFT code, HSE06 single point with band energies (40 atoms, 3×3×3 k-mesh, bands at 4 k-points, spin-polarised): 7.7 min on 32 vCPUs (AMD EPYC).", "Our DFT code, r²SCAN+U single point with independent-particle optics, 2 runs (40 atoms, 5×5×5 k-mesh, spin-polarised): 33 s (1 k-point for the optics, 99 empty bands) and 19 min (148 empty bands) on 16 vCPUs (AMD EPYC).", "Together these used 9.4 vCPU-hours."]}}